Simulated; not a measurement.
{"film": "amorphous InGaZnO₄ of low density (4.75 g/cm³)", "atoms_in_a_cell": {"In": 24, "Ga": 24, "Zn": 24, "O": 96}, "method": "Plane-wave PAW calculations in our DFT code, on periodic amorphous cells of about 72 metal atoms, which a learned potential quenched and r²SCAN relaxed. The other methods are single points there, and the nuclei are at rest. DD-PBE0 has 1/ε∞ of exact exchange, and HISS is a double range-separated hybrid. DD-RSH-CAM has Thomas and Fermi's range here, counting the d shells, which isn't fitted to ε(q) as the published method's is. In the gaps that share is 0.337 and that range 1.24 Å⁻¹, while for ε∞ DD-PBE0's share is 1.11 over r²SCAN's ε∞ of the cell. The structures are from the one k-point (¼, ¼, ¼), and the levels and masses from a 2×2×2 mesh that includes Γ. Permittivities are by perturbation theory, with the field on a shifted 2×2×2 mesh. The middle of the smooth cutoff is at 540 eV, or 510 in the hybrids and 570 in TASK, and the ageing's trials were at 330.", "film's_making": "The film is modelled by 8 cubic, periodic and stoichiometric cells of 168 atoms, with no surface and no hydrogen of their own. A learned potential cooled each from a melt, at 10 K/ps from 1,900 to 700 K, in a swollen box that it then released, which left it less dense, with wider voids. r²SCAN relaxed the cells to zero pressure, though a cube keeps a shear stress of about 1 GPa, and aged them: it put a vacancy (neutral, and +2) or a proton at each O, or a hydride beside each metal atom, relaxed, undid that and relaxed again, and kept any form that was over 0.04 eV lower with no O–O or metal–metal bond. A wider search can still find lower ones. A sputtered or ALD film isn't made so, and its structure may differ.", "definitions": "The gap is from the highest filled level to the lowest empty one. The former is a localised tail state, so it isn't a Tauc gap. An edge's zero is the electrostatic potential within 0.5 Å of the O nuclei, less the free atom's, as a mean. It depends on the PAW datasets, so only changes between films in one method mean anything. Those aren't band offsets, since the zero moves with O's neighbours, as a core level does. The mass is the mean of three at the conduction band's minimum, with no carriers. The ions' part is harmonic and at fixed strain, and one soft mode can raise it greatly, so a film's is its cells' median. A metal atom is bonded to each O within 2.65 Å for In, 2.4 for Ga and 2.5 for Zn. The number of atoms that a state is spread over is the inverse of the sum of their shares' squares. Bragg strength is the mean of the three largest |⟨exp(ik·r)⟩|², and crystal-like atoms are counted by Steinhardt's q₆, each for the more ordered of the cations and the anions. A cell that passed 0.35 or 25% was dropped.", "known_errors": "In one cell of InGaZnO₄, Γ alone gave gaps within 0.05 eV (1.1%) of this mesh's in r²SCAN, TASK, HSE06, PBE0, DD-RSH-CAM and G₀W₀, and finer meshes raised r²SCAN's ε∞ by 0.4%. G₀W₀'s gap there, at Γ, was 21% wider from HSE06 than from r²SCAN. Before any ageing, eight cells of InGaZnO₄ that were three times as large had mean gaps at Γ 11 ± 4% narrower in r²SCAN and 7 ± 2% in HSE06 than eight of this size (with standard errors). So the gap isn't converged in size, probably since a larger cell holds a deeper tail state. In r²SCAN those cells were 1.3 ± 0.8% denser, and their mean bonds 0.1 to 0.2% longer. For ten cells drawn at random across the films, r²SCAN in VASP (at 600 eV, with its own PAW datasets) gave gaps at Γ 1.2 to 2.7% narrower than our DFT code's, and pressures of 0.8 to 1.1 GPa, which our DFT code's stiffnesses turn into 0.8 to 1.2% more volume. With harder datasets, at 750 eV and Γ alone, one of them had −0.6 GPa.", "lab_check": "Against measured films, r²SCAN's densities of InGaZnO₄, In₂O₃ and Ga₂O₃ were 2.3% off and the peaks of six bond lengths 0.9% (root mean squares), within our bars of 5 and 2%. Ten measured gaps, of eight compositions from In:Ga:Zn 1:0:1 to Ga₂O₃, were compared with the nearest of ours. On average HSE06's were 21% too narrow, which misses our bar of 15%, r²SCAN's 56%, TASK's 25% and those of G₀W₀ on r²SCAN 6%, while HISS's were 8% too wide, DD-PBE0's 9% and DD-RSH-CAM's 34%. A measured gap is an extrapolated onset, which leaves out the tail states that set these. HSE06's changes with composition were off by 18% of the measured changes (0.14 eV), within our bar of 50%. With no bar set, for InGaZnO₄ and Ga₂O₃ the root of DD-PBE0's ε∞ was 3 to 5% under the refractive index at 620 to 980 nm, and that ε∞ with the ions' part was 1 and 10% over the static permittivity. The masses and edges weren't checked.", "cell": 6, "structure_in_r²SCAN": {"cube's_side_Å": 13.8357, "positions_Å": ["In 10.311 10.076 4.310", "In 0.273 5.574 13.680", "In 6.910 4.660 12.194", "In 0.226 13.122 8.907", "In 13.099 11.351 12.252", "In 11.416 12.704 6.343", "In 2.339 11.593 10.993", "In 12.822 6.799 7.837", "In 1.748 5.013 8.851", "In 11.083 12.034 9.852", "In 9.618 12.461 12.913", "In 2.884 7.357 0.399", "In 11.524 9.810 1.342", "In 7.348 3.616 8.856", "In 4.970 5.145 6.740", "In 12.437 5.959 10.839", "In 7.062 7.880 8.881", "In 9.345 6.380 10.282", "In 3.721 7.583 8.356", "In 6.338 11.878 12.272", "In 10.011 8.742 7.628", "In 1.744 8.237 5.384", "In 7.599 10.043 5.862", "In 3.603 13.737 8.835", "Ga 13.808 10.002 3.556", "Ga 4.017 2.894 9.324", "Ga 3.849 5.926 3.490", "Ga 0.983 11.906 5.856", "Ga 5.097 3.172 4.359", "Ga 8.656 10.288 0.995", "Ga 2.814 10.988 3.488", "Ga 5.923 12.734 6.652", "Ga 5.965 0.615 3.746", "Ga 6.167 1.481 11.138", "Ga 1.756 7.960 11.073", "Ga 2.488 2.660 6.506", "Ga 4.374 9.975 13.386", "Ga 8.617 13.300 4.795", "Ga 0.002 1.033 6.042", "Ga 10.477 4.285 8.105", "Ga 12.303 9.178 9.842", "Ga 5.774 11.798 1.953", "Ga 6.605 7.000 4.426", "Ga 7.713 13.733 9.546", "Ga 4.978 7.630 11.601", "Ga 4.907 10.425 10.076", "Ga 8.076 4.272 5.663", "Ga 8.470 2.269 3.222", "Zn 10.750 4.439 12.572", "Zn 12.788 9.706 6.750", "Zn 12.669 7.155 4.934", "Zn 10.104 7.379 13.546", "Zn 12.001 1.415 8.234", "Zn 13.037 3.836 6.534", "Zn 13.239 8.406 13.189", "Zn 5.787 5.580 1.653", "Zn 9.691 6.927 4.842", "Zn 4.900 9.856 4.780", "Zn 3.284 0.109 5.258", "Zn 10.489 2.104 5.830", "Zn 7.895 11.150 9.085", "Zn 1.861 5.349 5.754", "Zn 8.320 2.090 13.569", "Zn 1.376 10.543 0.565", "Zn 7.640 9.037 12.297", "Zn 3.255 5.180 11.675", "Zn 8.550 7.552 1.947", "Zn 11.595 6.270 1.979", "Zn 8.710 4.607 0.914", "Zn 1.474 9.937 8.408", "Zn 8.034 13.407 1.645", "Zn 0.652 6.717 2.595", "O 0.859 7.510 0.772", "O 13.529 9.027 8.411", "O 10.843 10.098 9.069", "O 12.418 9.464 11.619", "O 6.080 13.603 2.157", "O 13.650 5.441 9.191", "O 10.520 6.401 11.994", "O 6.984 5.244 0.275", "O 13.215 11.705 10.134", "O 3.021 5.808 7.349", "O 5.781 10.986 6.164", "O 2.117 6.258 4.046", "O 3.607 3.784 5.571", "O 0.349 6.730 6.150", "O 4.604 11.239 3.208", "O 12.497 2.215 5.657", "O 3.102 9.379 4.360", "O 4.603 1.372 10.187", "O 13.302 5.404 1.793", "O 5.110 5.819 11.667", "O 11.277 10.722 6.154", "O 13.376 13.114 5.645", "O 9.590 9.264 2.469", "O 4.166 6.725 1.851", "O 1.938 13.433 10.052", "O 6.654 10.716 10.490", "O 6.668 2.307 3.566", "O 6.821 13.591 5.213", "O 8.105 10.974 12.901", "O 5.336 3.885 8.513", "O 0.229 7.175 11.832", "O 5.630 6.920 7.765", "O 3.038 1.954 8.089", "O 7.066 12.782 8.119", "O 1.166 11.748 7.652", "O 4.238 10.967 11.786", "O 11.777 7.896 0.591", "O 8.588 8.585 0.151", "O 11.227 6.772 3.834", "O 2.304 5.429 13.287", "O 8.687 4.244 7.434", "O 8.784 2.808 1.550", "O 10.724 4.787 9.830", "O 8.856 11.492 4.918", "O 6.300 3.849 5.752", "O 11.348 12.515 11.894", "O 11.711 5.092 6.974", "O 7.053 6.712 2.695", "O 2.554 8.825 7.236", "O 3.232 8.008 12.237", "O 11.720 8.026 6.527", "O 13.277 10.252 0.267", "O 7.595 11.426 1.953", "O 7.771 7.794 10.853", "O 5.305 11.469 0.215", "O 5.721 8.800 12.820", "O 0.164 8.182 3.782", "O 4.972 8.554 9.879", "O 3.832 11.617 9.258", "O 2.513 6.746 9.904", "O 12.082 10.446 3.246", "O 8.797 0.409 3.229", "O 11.765 13.293 8.326", "O 10.229 11.283 0.696", "O 1.269 11.656 12.745", "O 9.054 12.537 9.966", "O 9.286 8.737 5.565", "O 9.992 0.199 5.795", "O 1.830 9.640 10.309", "O 1.720 1.306 5.548", "O 12.637 4.667 12.486", "O 4.921 6.427 4.950", "O 7.981 9.644 7.931", "O 4.326 13.555 6.913", "O 1.241 10.863 2.548", "O 0.364 10.208 5.404", "O 9.205 3.104 4.747", "O 10.600 2.464 7.809", "O 2.840 3.941 10.245", "O 0.009 1.133 7.949", "O 6.674 13.554 11.160", "O 8.517 0.155 13.713", "O 3.046 9.543 0.675", "O 11.642 7.445 9.536", "O 6.569 2.577 12.477", "O 7.726 4.963 10.333", "O 7.469 1.712 9.690", "O 4.755 4.388 3.009", "O 1.093 3.909 6.899", "O 8.064 6.068 5.231", "O 2.381 12.304 4.766", "O 9.074 3.773 12.856", "O 8.966 7.099 8.356", "O 9.789 6.128 1.280", "O 6.487 8.797 4.679", "O 4.409 1.355 4.344"], "greatest_shear_stress_from_being_held_cubic_GPa": 0.5}, "network_in_r²SCAN": {"percent_of_atoms_by_their_number_of_bonds": {"In": {"4": 12, "5": 67, "6": 21}, "Ga": {"4": 92, "5": 8}, "Zn": {"3": 17, "4": 75, "5": 8}, "O": {"3": 73, "4": 27}}, "bonds'_quartiles_Å": {"In–O": [2.083, 2.122, 2.19], "Ga–O": [1.828, 1.849, 1.888], "Zn–O": [1.925, 1.985, 2.017]}, "percent_of_linked_polyhedra_that_share": {"a corner": 83, "an edge": 17, "a face": 0}, "radius_of_a_cell's_widest_void_to_the_nuclei_Å": 4.4, "Bragg_strength": 0.13, "percent_of_crystal-like_atoms": 0, "mean_Bader_charges_e": {"In": 1.93, "Ga": 1.94, "Zn": 1.31, "O": -1.29}}, "edge_states_in_HSE06": {"highest_filled": {"atoms_that_it_is_spread_over": 14, "percent_on": {"In": 2, "Ga": 1, "Zn": 16, "O": 81}}, "lowest_empty": {"atoms_that_it_is_spread_over": 142, "percent_on": {"In": 23, "Ga": 11, "Zn": 13, "O": 53}}}, "warnings_on_these_values": ["permittivities: soft_polar_mode"], "values": {"gap, in eV": {"r²SCAN": 1.45, "TASK": 2.38, "HSE06": 2.57, "HISS": 3.4, "DD-PBE0": 4.1, "DD-RSH-CAM": 4.86, "G₀W₀ on r²SCAN": 3.19}, "valence edge against a reference at the O atoms, in eV": {"r²SCAN": -10.08, "TASK": -10.52, "HSE06": -10.92, "HISS": -11.9, "DD-PBE0": -11.96, "DD-RSH-CAM": -12.77}, "conduction edge against a reference at the O atoms, in eV": {"r²SCAN": -8.63, "TASK": -8.14, "HSE06": -8.35, "HISS": -8.5, "DD-PBE0": -7.86, "DD-RSH-CAM": -7.91}, "electron's effective mass, in m₀": {"r²SCAN": 0.314, "TASK": 0.383, "HSE06": 0.338}, "optical permittivity ε∞": {"r²SCAN": 3.36, "DD-PBE0": 2.95}, "ions' part of the static permittivity": {"r²SCAN": 4.9}, "density, in g/cm³": {"r²SCAN": 4.72}, "mean In–O bond, in Å": {"r²SCAN": 2.15}, "mean Ga–O bond, in Å": {"r²SCAN": 1.862}, "mean Zn–O bond, in Å": {"r²SCAN": 1.987}, "mean number of bonds of In": {"r²SCAN": 5.08}, "mean number of bonds of Ga": {"r²SCAN": 4.08}, "mean number of bonds of Zn": {"r²SCAN": 3.92}, "mean number of bonds of O": {"r²SCAN": 3.27}}, "ageing_in_r²SCAN": {"trials": 640, "of_which_lowered_the_cell": 8, "lower_forms_taken": 7, "each_cell's_fall_in_energy_eV": [1.63], "like_trials_afterwards_at_random_sites": 24, "falls_of_over_0.04_eV_in_those": []}, "note_on_the_runs": "A run of the ageing, or of its test, holds dozens to hundreds of relaxations, of which only the longest gives the steps and atoms below. A figure in a warning there is one run's.", "run_times": ["anneals by molecular dynamics, and relaxations with a learned potential, and not DFT, 7 runs (168 atoms): 103 to 1,117 s each on one shared H100.", "r²SCAN relaxation of the atoms and the volume, in our DFT code, 3 runs (168 atoms): 9 to 12 s each on one H200.", "r²SCAN relaxations that age the cell, in our DFT code, 3 runs (167 to 169 atoms): 159 to 1,215 s each on one H200.", "permittivities by perturbation theory, in r²SCAN and then DD-PBE0, in our DFT code (168 atoms): 236 s on one H200.", "single points in r²SCAN, TASK, HSE06, HISS, DD-PBE0, DD-RSH-CAM, with the search for lower states, in our DFT code (168 atoms): 233 s on one H200.", "G₀W₀ on r²SCAN, in our DFT code (168 atoms): 50 s on one H200.", "effective masses by perturbation theory, in r²SCAN, TASK and HSE06, in our DFT code (168 atoms): 27 s on one H200.", "r²SCAN relaxations that test the cell's ageing, in our DFT code (167 atoms): 93 s on one H200."]}